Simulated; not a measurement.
{"formula": "Ga2SeS2", "space_group": "Imm2", "property": "Seebeck coefficient against doping and temperature", "of": {"carriers": "electrons"}, "method": {"name": "Boltzmann equation at a constant relaxation time, on r²SCAN's bands with spin–orbit coupling", "program": "The DFT code and BoltzTraP2 26.3.1", "known_error": "In our only tests with gaps over 1 eV in r²SCAN, on three oxides and TiCoSb, whose gaps reach 2.2 eV, it fell short of all 14 measured coefficients, typically by a third."}, "notes": ["BoltzTraP2 interpolated the bands from 260 k-points that symmetry leaves distinct, and misses further points near the edges by about 1 meV.", "Each mass is that of one parabolic band with as many electrons and the same conductivity or Seebeck coefficient.", "The values without an axis are for grains of all orientations side by side.", "While one sign of carrier conducts, the coefficient depends on how the relaxation time changes with energy, and not on its length. The second set of values has scattering in proportion to the density of states, which in doped crystals missed measurements by more, nearly always falling short, and sometimes had the wrong sign.", "Doping only moves the Fermi level in the static crystal's bands, which is crude at 10²¹ per cm³. Phonon drag and polarons are left out, and whether the crystal can be so doped or so heated isn't calculated.", "The remaining notes are on the crystal's structure and ground state.", "The gap in r²SCAN is typically 20 to 30% too narrow, by our tests."], "caution": "Some of these results are doubtful; see the notes after them.", "values": {"net_doping_per_cm3": [1e+18, 1e+19, 1e+20, 1e+21], "seebeck_coefficient_microvolt_per_K": {"300 K": [-313, -136, -60, null], "600 K": [-418, -232, -121, null], "900 K": [-508, -319, -178, null]}, "seebeck_coefficient_with_scattering_by_density_of_states_microvolt_per_K": {"300 K": [-260, -94, 17, null], "600 K": [-346, -158, -11, null], "900 K": [-404, -211, -48, null]}, "seebeck_coefficient_by_axis_microvolt_per_K": {"a": {"300 K": [-315, -138, -67, null], "600 K": [-426, -240, -136, null], "900 K": [-524, -338, -199, null]}, "b": {"300 K": [-311, -134, -51, null], "600 K": [-409, -221, -102, null], "900 K": [-487, -296, -150, null]}, "c": {"300 K": [-312, -136, -55, null], "600 K": [-415, -228, -110, null], "900 K": [-497, -307, -161, null]}}, "conductivity_over_relaxation_time_1e18_per_ohm_m_s": {"300 K": [0.11, 1.1, 8.6, null], "600 K": [0.1, 1.0, 8.2, null], "900 K": [0.09, 0.88, 7.5, null]}, "conductivity_over_relaxation_time_by_axis_1e18_per_ohm_m_s": {"a": {"300 K": [0.14, 1.4, 12, null], "600 K": [0.13, 1.3, 12, null], "900 K": [0.12, 1.2, 11, null]}, "b": {"300 K": [0.078, 0.74, 5.2, null], "600 K": [0.068, 0.66, 4.8, null], "900 K": [0.056, 0.54, 4.2, null]}, "c": {"300 K": [0.12, 1.1, 8.7, null], "600 K": [0.11, 1.0, 8.0, null], "900 K": [0.09, 0.87, 7.1, null]}}, "undoped_seebeck_coefficient_microvolt_per_K": {"600 K": -487, "900 K": -317}, "undoped_seebeck_coefficient_with_scattering_by_density_of_states_microvolt_per_K": {"600 K": -925, "900 K": -612}, "undoped_seebeck_coefficient_by_axis_microvolt_per_K": {"a": {"600 K": -151, "900 K": -77}, "b": {"600 K": -843, "900 K": -615}, "c": {"600 K": -895, "900 K": -651}}, "undoped_conductivity_over_relaxation_time_1e18_per_ohm_m_s": {"600 K": 9.7e-05, "900 K": 0.0069}, "undoped_conductivity_over_relaxation_time_by_axis_1e18_per_ohm_m_s": {"a": {"600 K": 0.00016, "900 K": 0.012}, "b": {"600 K": 5.4e-05, "900 K": 0.0035}, "c": {"600 K": 8.2e-05, "900 K": 0.0054}}, "undoped_carriers_of_each_sign_per_cm3": {"600 K": 720000000000000.0, "900 K": 5.7e+16}, "fermi_level_above_the_conduction_band_bottom_eV": {"300 K": [-0.03, 0.06, 0.25, null], "600 K": [-0.12, 0.02, 0.22, null], "900 K": [-0.24, -0.05, 0.18, null]}, "conductivity_mass_in_electron_masses": {"300 K": [0.25, 0.26, 0.33, null], "600 K": [0.27, 0.28, 0.35, null], "900 K": [0.32, 0.32, 0.37, null]}, "seebeck_mass_in_electron_masses": {"300 K": [0.24, 0.25, 0.44, null], "600 K": [0.28, 0.29, 0.49, null], "900 K": [0.38, 0.4, 0.57, null]}, "highest_power_factor_over_relaxation_time_1e10_W_per_m_K2_s": {"300 K": 6.3, "600 K": 20, "900 K": 38}, "doping_at_that_power_factor_per_cm3": {"300 K": 5e+20, "600 K": 5e+20, "900 K": 6e+20}, "seebeck_coefficient_at_that_power_factor_microvolt_per_K": {"300 K": -45, "600 K": -81, "900 K": -105}, "with_a_coefficient_of_at_least_100_microvolt_per_K": {"highest_power_factor_over_relaxation_time_1e10_W_per_m_K2_s": {"300 K": 2.0, "600 K": 18}, "doping_at_that_power_factor_per_cm3": {"300 K": 1e+19, "600 K": 3e+20}, "seebeck_coefficient_at_that_power_factor_microvolt_per_K": {"300 K": -129, "600 K": -100}}, "gap_of_these_bands_eV": 1.12}, "structure": {"cell": {"a": 3.703, "b": 11.458, "c": 5.411}, "sites": [["Ga", "4d", 0, 0.1619, 0], ["Se", "2a", 0, 0, 0.2591], ["S", "4d", 0, 0.3308, 0.2391]], "relaxed_in": "r²SCAN", "starting_structure": "a calculated one, made by putting other elements into a structure from the Materials Project or the Crystallography Open Database and relaxing it with the learned potential PET-OMat"}, "ground_state": {"method": "r²SCAN", "program": "dft", "energy_above_hull_meV_per_atom": 15, "magnetic_order": "none"}, "notes_on_the_results": {"notes": ["The bands have a gap of 1.12 eV, against a gap of 1.12 eV without spin–orbit coupling.", "Within 0.3 eV of their bottom, the conduction bands have minima at Γ (one valley) and at a point near k = (0, 1, 0.33) (2 valleys, 0.25 eV higher). Here k is in the reciprocal axes of the conventional cell. Valleys with a barrier of under 15 meV between them count as one.", "The undoped values hang on the gap, and the coefficient above all on the assumption that electrons and holes have the same relaxation time. At 600 and 900 K they hold only for a perfect crystal, since a real one's defects can outnumber so few carriers. At 600 K the coefficient can be tens of μV/K off, since the sums count no state over 18 kT from the Fermi level. At 300 K the gap is too wide for the sums to give them.", "A null Seebeck coefficient at one doping is where the Fermi level would lie over 0.5 eV beyond the gap, which wasn't calculated.", "The highest power factor is sought among the dopings of 10¹⁷ to 10²¹ per cm³ that give the coefficient the carriers' own sign, and leave the Fermi level within 0.5 eV of the gap. At 300 and 600 K its coefficient is under 100 μV/K in size, so the carriers' own conduction of heat would leave a poor thermoelectric.", "The remaining notes are on the crystal's structure and ground state.", "The crystal lies 15 meV per atom above another structure of this formula, one built by analogy with a form of Ga₂TeS₂, in space group I4_1md."]}, "run_times": {"this_property": ["r²SCAN+SOC single point with band energies, 3 runs (5 atoms, 72 k-points): from 11 s (bands at 65 k-points) to 15 s (bands at 109 k-points) on 16 vCPUs (Intel Xeon), summing to 38 s.", "r²SCAN+SOC single point with band energies (5 atoms, 72 k-points, bands at 4 k-points): 21 s on 4 vCPUs (Intel Xeon).", "BoltzTraP2, band interpolation and Boltzmann transport (5 atoms, 8 bands, 260 irreducible k-points): 17 s on 4 vCPUs (Intel Xeon).", "BoltzTraP2, band interpolation and search for valleys (5 atoms, 8 bands, 260 irreducible k-points): 13 s on 4 vCPUs (Intel Xeon).", "Together these used 14 vCPU-minutes."]}}